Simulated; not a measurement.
{"subject": "Diffusion of B as an interstitial, or on a site beside an interstitial Si atom, at charge 0, along the Σ11 (113)[1-10] symmetric tilt boundary of Si (diamond)", "series": ["Interstitials diffusing along the Σ11 (113)[1-10] symmetric tilt boundary of Si (diamond), in which the moving element or its charge changes", "Diffusion of B as an interstitial, or on a site beside an interstitial Si atom, at charge 0, along grain boundaries of Si (diamond), in which the boundary changes"], "method": "Plane-wave PAW r²SCAN, at a cutoff of 300 eV, with no spin–orbit coupling, zero-point energy, tunnelling or entropy. The periodic cell has 240 sites and one defect, 11.5 Å from its images. Its size is fixed, as are the atoms at its second boundary, 16.9 Å away. The perfect crystal's cell has 216 sites, and meshes that are about as dense. A learned potential proposed the defect's forms and the hops between them, some of several atoms at once, within about 4.5 Å of the boundary. An optimiser of ours then relaxed on r²SCAN's forces the forms that might be lowest, and the forms and saddles of the lowest routes, aiming at 0.03 eV/Å, on 4 k-points and with a Gaussian smearing of 0.01 eV. For some lesser hop it found only a path that stays under the route's top, and no saddle. Hops in which atoms pass from site to site in a ring round the cell were left out. Each relaxed hop was traced from end to end, in steps that move no atom by more than about 0.7 Å, so a short one may have no points but its ends and its top. No frequencies were calculated. Each energy is a single point on 4 k-points, with a search for lower electronic states, extrapolated from a smearing of 0.01 eV. In the hybrids that search is the program's lighter one. The other methods are such single points on r²SCAN's deciding structures, on 4 k-points, scaled to their own volume of Si: HSE06 (300 eV, lengths × 0.999), DD-PBE0 (300 eV, lengths × 1.0024) and PBEsol (300 eV, lengths × 0.9978). Lengths, charges and moments are r²SCAN's. DD-PBE0 is a dielectric-dependent hybrid, whose share of exact exchange, 0.085, is one over r²SCAN's electronic permittivity of the host. Levels are means over the k-points, counted from the perfect crystal's valence edge. One with little share near the defect is the host's. A route is a chain of hops that carries B on without end, at least partly along the named direction, and its migration barrier is its highest point over that defect's lowest form. A guest and its vacancy or extra atom travel together, within about half the cell's width, so routes on which they part are left out. Each migration barrier counts from the lowest state in its own cell, so where the boundary binds the mover it can have a higher one than the crystal and still carry more.", "known_errors": "In random cases with a gap, a second search, twice as hard and on another potential, changed the easiest direction's value by 0.14 eV on average (10% of the mean value), and by over 0.1 eV in 2 of 12, and the other direction's by 0.05 eV on average (3% of the mean value), and by over 0.1 eV in 1 of 10. In tests, mostly of metals' grain boundaries, a new search in a cell of about twice the area changed the easiest direction's value by 0.15 eV on average (8% of the mean value), and by over 0.1 eV in 7 of 12, and the other direction's by 0.13 eV on average (6% of the mean value), and by over 0.1 eV in 3 of 11. One ordered boundary or interface at 0 K isn't a real one, which is more disordered and has many routes.", "lab_check": "Too few measurements could be compared to pass or fail our migration barriers in semiconductors. The mean error of r²SCAN was 1.39 eV for 5 activation energies of guests in polycrystalline Si, two of them of one guest (51% of their size, with 4 of ours too low). A dopant's measured one includes the cost of forming the defect that carries it, which a migration barrier doesn't. Counted instead from the dopant on its site, as we did only afterwards, As's two values are 30 and 33% too low.", "clean_boundary": {"method": "r²SCAN", "crystal": "diamond", "sigma": 11, "disorientation_deg": 50.48, "energy_J_m2": 0.454, "excess_volume_A": 0.49, "work_of_separation_J_m2": 2.76, "roomiest_hole_radius_A": 3.09, "roomiest_hole_radius_in_the_bulk_A": 2.36, "repeat_in_coincidence_cells": 2, "found_by": "A search of 7,319 trials on interatomic potentials, ranked by the learned PET-MAD, varied the grains' slide, the boundary's number of atoms and its repeat, at the crystal's composition. r²SCAN relaxed the lowest candidates, and this is the lowest of those that ended soundly, or the simplest that ties with it."}, "gap_of_the_perfect_crystal_eV": {"r²SCAN": 0.77, "HSE06": 1.13, "DD-PBE0": 0.99, "PBEsol": 0.47}, "doubts": ["Some of these results are doubtful; see the notes after them."], "in_the_perfect_crystal": [{"defect": "B as an interstitial, or on a site beside an interstitial Si atom", "searched": {"PET-MAD": {"starts": 104, "forms": 9, "paths": 348}, "r²SCAN": {"forms": 4, "paths": 3, "further_tops_looked_at": 17}}, "forms": [{"form": "A", "B": {"neighbours_A": {"Si": [2.02, 2.09, 2.24, 2.25, 2.25]}, "next_atom_beyond_those_A": 3.74, "Voronoi_volume_A3": 14.6, "from_the_nearest_Si_site_A": 0.06, "Bader_charge_e": -1.57, "moment_muB": 0.0}, "Si_atom_farthest_off_a_site": {"neighbours_A": {"B": [2.02]}, "next_atom_beyond_those_A": 2.5, "Voronoi_volume_A3": 14.7, "from_the_nearest_Si_site_A": 1.96}, "B_to_that_A": 2.02, "host_atoms_well_off_their_sites": 1, "levels": {"r²SCAN": {"highest_filled": {"eV": 0.93, "share_near_the_defect": 0.15}, "lowest_empty": {"eV": 1.0, "share_near_the_defect": 0.19}}, "HSE06": {"highest_filled": {"eV": 1.29, "share_near_the_defect": 0.16}, "lowest_empty": {"eV": 1.36, "share_near_the_defect": 0.18}}}, "over_the_lowest_form_eV": {"r²SCAN": 0.0}}, {"form": "B", "B": {"neighbours_A": {"Si": [1.85, 1.94, 1.94]}, "next_atom_beyond_those_A": 3.24, "Voronoi_volume_A3": 16.5, "from_the_nearest_Si_site_A": 1.16, "Bader_charge_e": -2.13, "moment_muB": 0.32}, "levels": {"r²SCAN": {"highest_filled": {"eV": 0.52, "share_near_the_defect": 0.42}, "lowest_empty": {"eV": 0.77, "share_near_the_defect": 0.3}, "cell_moment_muB": 1.0}}, "over_the_lowest_form_eV": {"r²SCAN": 0.09}}, {"form": "C", "B": {"neighbours_A": {"Si": [2.19, 2.19, 2.19, 2.31, 2.31, 2.31]}, "next_atom_beyond_those_A": 3.33, "Voronoi_volume_A3": 14.3, "from_the_nearest_Si_site_A": 2.23, "Bader_charge_e": -0.76, "moment_muB": 0.28}, "levels": {"r²SCAN": {"highest_filled": {"eV": 0.09, "share_near_the_defect": 0.41}, "lowest_empty": {"eV": 0.71, "share_near_the_defect": 0.33}, "cell_moment_muB": 1.0}}, "over_the_lowest_form_eV": {"r²SCAN": 0.19}}], "main_hops": [{"hop": 1, "between_forms": ["B", "A"], "atoms_that_move_A": [["Si", 1.66], ["B", 1.13]], "B_at_the_top": {"neighbours_A": {"Si": [1.92, 1.97, 2.04]}, "next_atom_beyond_those_A": 2.77, "Voronoi_volume_A3": 17.5, "Bader_charge_e": -1.81, "moment_muB": 0.12}, "levels": {"r²SCAN": {"highest_filled": {"eV": 0.24, "share_near_the_defect": 0.54}, "lowest_empty": {"eV": 0.6, "share_near_the_defect": 0.49}, "cell_moment_muB": 1.0}}, "top_over_its_two_ends_eV": {"r²SCAN": [0.11, 0.2]}, "top_over_the_lowest_form_eV": {"r²SCAN": 0.2}}, {"hop": 2, "between_forms": ["B", "C"], "atoms_that_move_A": [["B", 1.37]], "B_at_the_top": {"neighbours_A": {"Si": [1.98, 2.01, 2.01]}, "next_atom_beyond_those_A": 2.58, "Voronoi_volume_A3": 14.7, "moment_muB": 0.3}, "levels": {"r²SCAN": {"highest_filled": {"eV": 0.08, "share_near_the_defect": 0.49}, "lowest_empty": {"eV": 0.77, "share_near_the_defect": 0.31}, "cell_moment_muB": 1.0}, "HSE06": {"highest_filled": {"eV": 0.22, "share_near_the_defect": 0.51}, "lowest_empty": {"eV": 1.11, "share_near_the_defect": 0.33}, "cell_moment_muB": 1.0}}, "top_over_its_two_ends_eV": {"r²SCAN": [0.18, 0.08]}, "top_over_the_lowest_form_eV": {"r²SCAN": 0.27}}], "lowest_route_in_any_direction": {"hops_in_a_repeat": 4, "repeat_A": 3.85, "highest_hop": 2, "migration_barrier_eV": {"r²SCAN": 0.27, "HSE06": 0.32, "DD-PBE0": 0.39, "PBEsol": 0.73}}}], "at_the_boundary": [{"defect": "B as an interstitial, or on a site beside an interstitial Si atom", "searched": {"PET-MAD": {"starts": 203, "forms": 134, "paths": 508}, "r²SCAN": {"forms": 31, "paths": 22, "further_tops_looked_at": 60}}, "forms": [{"form": "A", "B": {"height_A": 0.03, "neighbours_A": {"Si": [2.1, 2.11, 2.11, 2.16, 2.28]}, "next_atom_beyond_those_A": 3.53, "Voronoi_volume_A3": 13.3, "from_the_nearest_Si_site_A": 0.1, "Bader_charge_e": -1.61, "moment_muB": 0.05}, "Si_atom_farthest_off_a_site": {"height_A": 0.3, "neighbours_A": {"B": [2.1], "Si": [2.51, 2.63, 2.64]}, "next_atom_beyond_those_A": 2.98, "Voronoi_volume_A3": 24.9, "from_the_nearest_Si_site_A": 2.06}, "B_to_that_A": 2.1, "host_atoms_well_off_their_sites": 1, "levels": {"r²SCAN": {"highest_filled": {"eV": 0.21, "share_near_the_defect": 0.54}, "lowest_empty": {"eV": 0.9, "share_near_the_defect": 0.4}, "cell_moment_muB": 1.0}, "HSE06": {"highest_filled": {"eV": 0.3, "share_near_the_defect": 0.55}, "lowest_empty": {"eV": 1.25, "share_near_the_defect": 0.41}, "cell_moment_muB": 1.0}}, "over_the_lowest_form_eV": {"r²SCAN": 0.0}}, {"form": "B", "B": {"height_A": 0.0, "neighbours_A": {"Si": [1.89, 1.95, 1.96]}, "next_atom_beyond_those_A": 3.53, "Voronoi_volume_A3": 22.6, "from_the_nearest_Si_site_A": 1.26, "moment_muB": 0.4}, "levels": {"r²SCAN": {"highest_filled": {"eV": 0.27, "share_near_the_defect": 0.5}, "lowest_empty": {"eV": 0.63, "share_near_the_defect": 0.33}, "cell_moment_muB": 1.0}}, "over_the_lowest_form_eV": {"r²SCAN": 0.06}}, {"form": "C", "B": {"height_A": 0.0, "neighbours_A": {"Si": [1.92, 1.97, 2.0]}, "next_atom_beyond_those_A": 3.29, "Voronoi_volume_A3": 17.0, "from_the_nearest_Si_site_A": 1.03, "Bader_charge_e": -1.83, "moment_muB": 0.03}, "host_atoms_well_off_their_sites": 1, "levels": {"r²SCAN": {"highest_filled": {"eV": -0.19, "share_near_the_defect": 0.39}, "lowest_empty": {"eV": 0.77, "share_near_the_defect": 0.36}, "cell_moment_muB": 1.0}}, "over_the_lowest_form_eV": {"r²SCAN": 0.28}}, {"form": "D", "B": {"height_A": 1.32, "neighbours_A": {"Si": [2.03, 2.03, 2.04, 2.04]}, "next_atom_beyond_those_A": 3.15, "Voronoi_volume_A3": 15.4, "from_the_nearest_Si_site_A": 1.65, "moment_muB": 0.36}, "levels": {"r²SCAN": {"highest_filled": {"eV": 0.09, "share_near_the_defect": 0.52}, "lowest_empty": {"eV": 0.92, "share_near_the_defect": 0.29}, "cell_moment_muB": 1.0}}, "over_the_lowest_form_eV": {"r²SCAN": 0.51}}], "main_hops": [{"hop": 1, "between_forms": ["one that isn't listed", "one that isn't listed"], "atoms_that_move_A": [["B", 2.03], ["Si", 1.94]], "B_at_the_top": {"height_A": 1.84, "neighbours_A": {"Si": [1.98, 2.08, 2.09]}, "next_atom_beyond_those_A": 2.51, "Voronoi_volume_A3": 16.5, "Bader_charge_e": -1.49, "moment_muB": 0.34}, "levels": {"r²SCAN": {"highest_filled": {"eV": -0.01, "share_near_the_defect": 0.5}, "lowest_empty": {"eV": 0.77, "share_near_the_defect": 0.41}, "cell_moment_muB": 1.0}}, "top_over_the_lowest_form_eV": {"r²SCAN": 0.93}}, {"hop": 2, "between_forms": ["one that isn't listed", "D"], "atoms_that_move_A": [["B", 1.62], ["Si", 1.51]], "B_at_the_top": {"height_A": 1.59, "neighbours_A": {"Si": [1.97, 2.01, 2.09]}, "next_atom_beyond_those_A": 2.64, "Voronoi_volume_A3": 16.7, "Bader_charge_e": -1.61, "moment_muB": 0.35}, "levels": {"r²SCAN": {"highest_filled": {"eV": 0.09, "share_near_the_defect": 0.59}, "lowest_empty": {"eV": 0.86, "share_near_the_defect": 0.39}, "cell_moment_muB": 1.0}, "HSE06": {"highest_filled": {"eV": 0.19, "share_near_the_defect": 0.6}, "lowest_empty": {"eV": 1.21, "share_near_the_defect": 0.41}, "cell_moment_muB": 1.0}}, "top_over_the_lowest_form_eV": {"r²SCAN": 0.94}}, {"hop": 3, "between_forms": ["C", "D"], "atoms_that_move_A": [["B", 1.79], ["Si", 1.12]], "B_at_the_top": {"height_A": 0.88, "neighbours_A": {"Si": [1.98, 2.09, 2.11, 2.28, 2.31, 2.63]}, "next_atom_beyond_those_A": 3.51, "Voronoi_volume_A3": 14.4, "Bader_charge_e": -1.54, "moment_muB": 0.16}, "levels": {"r²SCAN": {"highest_filled": {"eV": 0.35, "share_near_the_defect": 0.43}, "lowest_empty": {"eV": 0.72, "share_near_the_defect": 0.39}, "cell_moment_muB": 1.0}, "HSE06": {"highest_filled": {"eV": 0.51, "share_near_the_defect": 0.45}, "lowest_empty": {"eV": 1.08, "share_near_the_defect": 0.39}, "cell_moment_muB": 1.0}}, "top_over_its_two_ends_eV": {"r²SCAN": [0.69, 0.46]}, "top_over_the_lowest_form_eV": {"r²SCAN": 0.97}}], "lowest_route_along_[1-10]": {"hops_in_a_repeat": 7, "repeat_A": {"[1-10]": 1.93, "[33-2]": 6.38}, "highest_hop": 3, "migration_barrier_eV": {"r²SCAN": 0.97, "HSE06": 1.08, "DD-PBE0": 1.01, "PBEsol": 1.14}}, "lowest_route_along_[33-2]": {"hops_in_a_repeat": 7, "repeat_A": {"[1-10]": 1.93, "[33-2]": 6.38}, "highest_hop": 3, "migration_barrier_eV": {"r²SCAN": 0.97, "HSE06": 1.08, "DD-PBE0": 1.01, "PBEsol": 1.14}}}], "result": {"in the perfect crystal": {"migration_barrier_eV": {"r²SCAN": 0.27, "HSE06": 0.32, "DD-PBE0": 0.39, "PBEsol": 0.73}}, "along [1-10]": {"migration_barrier_eV": {"r²SCAN": 0.97, "HSE06": 1.08, "DD-PBE0": 1.01, "PBEsol": 1.14}}, "along [33-2]": {"migration_barrier_eV": {"r²SCAN": 0.97, "HSE06": 1.08, "DD-PBE0": 1.01, "PBEsol": 1.14}}, "segregation_energy_eV_negative_if_bound": {"r²SCAN": -1.14, "HSE06": -1.22, "DD-PBE0": -1.03, "PBEsol": -0.7}, "easiest_top_over_the_lowest_state_in_the_perfect_crystal_eV": {"r²SCAN": -0.17, "HSE06": -0.14, "DD-PBE0": -0.02, "PBEsol": 0.44}, "easiest_direction_less_the_perfect_crystal_eV": {"r²SCAN": 0.7, "HSE06": 0.76, "DD-PBE0": 0.61, "PBEsol": 0.42}, "agreement": "The methods agree on the sign. In r²SCAN, HSE06, DD-PBE0 and PBEsol the migration barrier is higher along the boundary. They span 0.34 eV, or 45% of the largest.", "with_the_segregation_energy_counted": {"about": "That difference plus the segregation energy is the change in the activation energy of the flux that this defect carries, while it's dilute and in equilibrium with the perfect crystal. A strongly bound one soon fills its sites, and then gains less. Another defect may carry more.", "easiest_direction_less_the_perfect_crystal_eV": {"r²SCAN": -0.44, "HSE06": -0.45, "DD-PBE0": -0.41, "PBEsol": -0.28}, "agreement": "The methods agree on the sign. In r²SCAN, HSE06, DD-PBE0 and PBEsol that flux has a lower activation energy along the boundary. They span 0.17 eV, or 38% of the largest."}, "log10_rates": {"about": "The common logarithm of (kT/h) exp(−E/kT), per second, with that migration barrier as E. The prefactor is assumed, and entropies and correlation are left out, so it may be off by a few powers of ten. It's for a defect that is already there.", "at_400_C": {"easiest direction": {"r²SCAN": 5.9, "HSE06": 5.1, "DD-PBE0": 5.6, "PBEsol": 4.6, "spread": 1.3}, "perfect crystal": {"r²SCAN": 11.1, "HSE06": 10.8, "DD-PBE0": 10.2, "PBEsol": 7.7, "spread": 3.4}}, "at_1000_C": {"easiest direction": {"r²SCAN": 9.6, "HSE06": 9.1, "DD-PBE0": 9.4, "PBEsol": 8.9, "spread": 0.7}, "perfect crystal": {"r²SCAN": 12.4, "HSE06": 12.2, "DD-PBE0": 11.9, "PBEsol": 10.5, "spread": 1.9}}}}, "structures": {"of": "B as an interstitial, or on a site beside an interstitial Si atom, at the boundary, relaxed in r²SCAN", "cell_A": [[9.6241, 6.3839, 0.0], [-3.8497, 12.7679, 0.0], [0.0, 0.0, 33.8121]], "boundary_at_z_A": 16.91, "symbols": "Si Si Si Si Si Si Si Si Si Si Si Si Si Si Si Si Si Si Si Si Si Si Si Si Si Si Si Si Si Si Si Si Si Si Si Si Si Si Si Si Si Si Si Si Si Si Si Si Si Si Si Si Si Si Si Si Si Si Si Si Si Si Si Si Si Si Si Si Si Si Si Si Si Si Si Si Si Si Si Si Si Si Si Si Si Si Si Si Si Si Si Si Si Si Si Si Si Si Si Si Si Si Si Si Si Si Si Si Si Si Si Si Si Si Si Si Si Si Si Si Si Si Si Si Si Si Si Si Si Si Si Si Si Si Si Si Si Si Si Si Si Si Si Si Si Si Si Si Si Si Si Si Si Si Si Si Si Si Si Si Si Si Si Si Si Si Si Si Si Si Si Si Si Si Si Si Si Si Si Si Si Si Si Si Si Si Si Si Si Si Si Si Si Si Si Si Si Si Si Si Si Si Si Si Si Si Si Si Si Si Si Si Si Si Si Si Si Si Si Si Si Si Si Si Si Si Si Si Si Si Si Si Si Si Si Si Si Si Si Si B", "lowest_form_A": [[4.8, 5.79, 0.0], [2.8, 4.47, 0.0], [8.7, 6.03, 0.0], [6.86, 4.53, 0.0], [2.2, 3.12, 1.83], [7.44, 3.18, 1.84], [2.82, 0.79, 2.0], [2.82, 0.79, 31.82], [7.44, 3.18, 31.97], [2.2, 3.12, 31.98], [6.72, 12.17, 0.0], [4.72, 10.86, 0.0], [10.63, 12.41, 0.0], [8.78, 10.91, 0.0], [4.13, 9.5, 1.83], [9.37, 9.57, 1.84], [4.75, 7.17, 2.0], [4.75, 7.17, 31.82], [9.37, 9.57, 31.97], [4.13, 9.5, 31.98], [8.65, 18.56, 0.0], [6.65, 17.24, 0.0], [12.55, 18.8, 0.0], [10.71, 17.3, 0.0], [6.05, 15.88, 1.83], [11.29, 15.95, 1.84], [6.67, 13.56, 2.0], [6.67, 13.56, 31.82], [11.29, 15.95, 31.97], [6.05, 15.88, 31.98], [6.79, 0.9, 2.03], [4.82, 0.35, 3.23], [0.94, 0.2, 3.32], [6.81, 4.4, 3.76], [2.82, 4.28, 3.8], [4.84, 3.76, 4.92], [8.64, 3.79, 5.11], [4.82, 1.44, 5.32], [0.95, 1.43, 5.37], [2.9, 0.87, 6.57], [6.72, 0.85, 6.6], [4.82, 4.93, 6.99], [8.66, 4.94, 7.13], [2.92, 4.35, 8.28], [6.71, 4.36, 8.3], [2.92, 2.02, 8.63], [6.7, 2.02, 8.65], [0.97, 1.44, 9.8], [4.81, 1.44, 9.94], [2.91, 5.52, 10.33], [6.72, 5.51, 10.36], [8.68, 4.94, 11.56], [4.8, 4.94, 11.61], [0.98, 2.58, 11.82], [4.79, 2.62, 12.01], [6.79, 2.09, 13.16], [2.82, 1.98, 13.16], [8.68, 6.15, 13.61], [4.82, 6.02, 13.7], [2.84, 5.49, 14.89], [6.81, 5.52, 14.95], [2.17, 3.22, 15.07], [7.4, 3.14, 15.2], [5.19, 3.11, 16.6], [0.99, 0.35, 16.91], [5.06, 0.62, 16.89], [2.85, 1.92, 16.91], [7.41, 3.15, 18.59], [2.17, 3.22, 18.75], [6.81, 5.51, 18.86], [2.84, 5.49, 18.93], [4.83, 6.02, 20.11], [8.68, 6.15, 20.2], [2.82, 1.99, 20.66], [6.8, 2.1, 20.65], [4.8, 2.62, 21.8], [0.97, 2.59, 21.99], [4.8, 4.94, 22.2], [8.68, 4.95, 22.25], [6.72, 5.51, 23.45], [2.91, 5.52, 23.48], [4.81, 1.45, 23.87], [0.97, 1.44, 24.02], [6.7, 2.02, 25.17], [2.92, 2.02, 25.18], [6.71, 4.36, 25.52], [2.92, 4.35, 25.53], [8.66, 4.94, 26.68], [4.82, 4.94, 26.82], [6.72, 0.85, 27.22], [2.91, 0.87, 27.24], [0.95, 1.43, 28.44], [4.82, 1.44, 28.49], [8.64, 3.79, 28.71], [4.84, 3.76, 28.89], [2.82, 4.28, 30.01], [6.81, 4.4, 30.05], [0.94, 0.2, 30.49], [4.82, 0.35, 30.58], [6.79, 0.9, 31.79], [8.72, 7.28, 2.03], [6.74, 6.73, 3.23], [2.87, 6.59, 3.32], [8.74, 10.79, 3.76], [4.75, 10.67, 3.8], [6.76, 10.14, 4.92], [10.57, 10.17, 5.11], [6.75, 7.83, 5.32], [2.87, 7.82, 5.37], [4.83, 7.26, 6.57], [8.64, 7.23, 6.6], [6.75, 11.32, 6.99], [10.58, 11.32, 7.13], [4.85, 10.74, 8.28], [8.63, 10.74, 8.3], [4.84, 8.4, 8.63], [8.63, 8.41, 8.64], [2.89, 7.82, 9.79], [6.73, 7.83, 9.93], [4.84, 11.91, 10.32], [8.64, 11.89, 10.36], [10.6, 11.33, 11.56], [6.72, 11.32, 11.62], [2.91, 8.96, 11.82], [6.71, 9.0, 12.0], [8.72, 8.46, 13.12], [4.75, 8.36, 13.17], [10.6, 12.56, 13.6], [6.72, 12.42, 13.71], [4.73, 11.9, 14.92], [8.72, 11.97, 14.91], [4.11, 9.6, 15.08], [9.34, 9.64, 15.08], [8.79, 8.27, 16.91], [2.85, 6.74, 16.91], [6.77, 6.96, 16.91], [4.7, 8.24, 16.91], [9.34, 9.64, 18.74], [4.11, 9.6, 18.73], [8.72, 11.97, 18.9], [4.72, 11.91, 18.89], [6.72, 12.43, 20.1], [10.61, 12.57, 20.22], [4.75, 8.36, 20.64], [8.72, 8.45, 20.69], [6.71, 9.0, 21.81], [2.92, 8.96, 21.99], [6.72, 11.32, 22.2], [10.6, 11.33, 22.26], [8.64, 11.89, 23.45], [4.84, 11.91, 23.49], [6.73, 7.83, 23.88], [2.89, 7.82, 24.02], [8.63, 8.41, 25.17], [4.84, 8.4, 25.18], [8.63, 10.74, 25.51], [4.85, 10.74, 25.54], [10.58, 11.32, 26.68], [6.75, 11.32, 26.82], [8.64, 7.23, 27.22], [4.83, 7.26, 27.24], [2.87, 7.82, 28.45], [6.75, 7.83, 28.49], [10.57, 10.17, 28.71], [6.76, 10.15, 28.9], [4.75, 10.67, 30.01], [8.74, 10.79, 30.05], [2.87, 6.59, 30.49], [6.74, 6.73, 30.58], [8.72, 7.28, 31.79], [10.64, 13.67, 2.03], [8.67, 13.12, 3.23], [4.79, 12.97, 3.32], [10.66, 17.17, 3.76], [6.67, 17.05, 3.8], [8.69, 16.53, 4.92], [12.49, 16.55, 5.1], [8.67, 14.21, 5.32], [4.8, 14.2, 5.37], [6.75, 13.64, 6.58], [10.57, 13.62, 6.6], [8.67, 17.7, 6.99], [12.51, 17.7, 7.12], [6.77, 17.12, 8.28], [10.56, 17.12, 8.29], [6.76, 14.79, 8.64], [10.55, 14.79, 8.64], [4.81, 14.21, 9.81], [8.65, 14.21, 9.94], [6.76, 18.3, 10.33], [10.57, 18.27, 10.35], [12.53, 17.7, 11.53], [8.66, 17.71, 11.61], [4.82, 15.36, 11.84], [8.64, 15.39, 12.01], [10.65, 14.86, 13.12], [6.66, 14.75, 13.17], [12.54, 18.93, 13.56], [8.68, 18.81, 13.7], [6.7, 18.24, 14.9], [10.69, 18.37, 14.9], [6.05, 15.96, 15.1], [11.28, 16.04, 15.08], [10.67, 14.68, 16.91], [4.6, 13.26, 16.9], [8.66, 13.34, 16.91], [6.6, 14.6, 16.92], [11.28, 16.05, 18.72], [6.04, 15.96, 18.73], [10.69, 18.38, 18.9], [6.7, 18.24, 18.92], [8.67, 18.81, 20.12], [12.54, 18.94, 20.26], [6.67, 14.75, 20.65], [10.66, 14.87, 20.69], [8.64, 15.39, 21.81], [4.82, 15.37, 21.97], [8.66, 17.71, 22.2], [12.53, 17.7, 22.28], [10.57, 18.27, 23.46], [6.76, 18.3, 23.48], [8.65, 14.21, 23.88], [4.81, 14.21, 24.0], [10.55, 14.79, 25.17], [6.76, 14.79, 25.17], [10.56, 17.12, 25.52], [6.77, 17.12, 25.53], [12.51, 17.7, 26.69], [8.67, 17.7, 26.82], [10.57, 13.62, 27.22], [6.75, 13.64, 27.24], [4.8, 14.2, 28.44], [8.67, 14.21, 28.49], [12.49, 16.56, 28.71], [8.69, 16.53, 28.89], [6.67, 17.05, 30.01], [10.66, 17.17, 30.05], [4.79, 12.97, 30.49], [8.67, 13.12, 30.58], [10.64, 13.67, 31.79], [6.91, 1.95, 16.93]], "top_of_the_easiest_route_A": [[4.8, 5.79, 0.0], [2.8, 4.47, 0.0], [8.7, 6.03, 0.0], [6.86, 4.53, 0.0], [2.2, 3.12, 1.83], [7.44, 3.18, 1.84], [2.82, 0.79, 2.0], [2.82, 0.79, 31.82], [7.44, 3.18, 31.97], [2.2, 3.12, 31.98], [6.72, 12.17, 0.0], [4.72, 10.86, 0.0], [10.63, 12.41, 0.0], [8.78, 10.91, 0.0], [4.13, 9.5, 1.83], [9.37, 9.57, 1.84], [4.75, 7.17, 2.0], [4.75, 7.17, 31.82], [9.37, 9.57, 31.97], [4.13, 9.5, 31.98], [8.65, 18.56, 0.0], [6.65, 17.24, 0.0], [12.55, 18.8, 0.0], [10.71, 17.3, 0.0], [6.05, 15.88, 1.83], [11.29, 15.95, 1.84], [6.67, 13.56, 2.0], [6.67, 13.56, 31.82], [11.29, 15.95, 31.97], [6.05, 15.88, 31.98], [6.79, 0.9, 2.02], [4.82, 0.34, 3.23], [0.94, 0.2, 3.32], [6.81, 4.4, 3.76], [2.82, 4.28, 3.8], [4.83, 3.75, 4.91], [8.64, 3.78, 5.1], [4.82, 1.44, 5.31], [0.94, 1.42, 5.36], [2.9, 0.86, 6.56], [6.71, 0.84, 6.59], [4.81, 4.92, 6.98], [8.65, 4.93, 7.12], [2.91, 4.34, 8.27], [6.7, 4.34, 8.28], [2.91, 2.01, 8.62], [6.69, 2.01, 8.63], [0.96, 1.42, 9.78], [4.79, 1.43, 9.92], [2.9, 5.51, 10.31], [6.71, 5.49, 10.34], [8.66, 4.92, 11.54], [4.79, 4.92, 11.58], [0.97, 2.57, 11.8], [4.78, 2.6, 11.99], [6.79, 2.07, 13.12], [2.8, 1.95, 13.14], [8.66, 6.15, 13.58], [4.8, 6.01, 13.67], [2.82, 5.42, 14.84], [6.78, 5.58, 14.92], [2.16, 3.16, 15.05], [7.42, 3.26, 15.07], [6.85, 1.91, 16.91], [0.91, 0.33, 16.9], [4.84, 0.61, 16.9], [2.76, 1.84, 16.9], [7.45, 3.28, 18.74], [2.18, 3.18, 18.75], [6.83, 5.6, 18.91], [2.91, 5.42, 18.93], [4.86, 6.04, 20.16], [8.71, 6.19, 20.23], [2.82, 2.0, 20.68], [6.84, 2.14, 20.73], [4.81, 2.64, 21.83], [0.99, 2.65, 22.01], [4.82, 4.96, 22.24], [8.7, 4.98, 22.28], [6.74, 5.53, 23.48], [2.9, 5.56, 23.48], [4.82, 1.46, 23.9], [0.98, 1.48, 24.03], [6.72, 2.04, 25.18], [2.93, 2.05, 25.19], [6.72, 4.37, 25.54], [2.93, 4.38, 25.53], [8.67, 4.95, 26.7], [4.83, 4.95, 26.83], [6.73, 0.86, 27.23], [2.91, 0.89, 27.25], [0.96, 1.44, 28.45], [4.83, 1.46, 28.5], [8.65, 3.8, 28.72], [4.84, 3.77, 28.9], [2.83, 4.29, 30.02], [6.82, 4.41, 30.06], [0.94, 0.21, 30.49], [4.82, 0.36, 30.58], [6.79, 0.9, 31.79], [8.72, 7.28, 2.02], [6.74, 6.73, 3.23], [2.87, 6.58, 3.32], [8.73, 10.78, 3.76], [4.74, 10.67, 3.8], [6.76, 10.14, 4.91], [10.56, 10.16, 5.1], [6.74, 7.82, 5.32], [2.86, 7.81, 5.36], [4.82, 7.25, 6.56], [8.63, 7.22, 6.59], [6.73, 11.31, 6.98], [10.57, 11.31, 7.12], [4.83, 10.72, 8.26], [8.62, 10.72, 8.28], [4.83, 8.39, 8.62], [8.61, 8.39, 8.63], [2.87, 7.81, 9.8], [6.71, 7.81, 9.92], [4.81, 11.89, 10.3], [8.63, 11.87, 10.34], [10.59, 11.3, 11.53], [6.7, 11.3, 11.57], [2.88, 8.96, 11.83], [6.69, 8.98, 11.99], [8.71, 8.44, 13.09], [4.72, 8.35, 13.16], [10.58, 12.52, 13.57], [6.69, 12.38, 13.64], [4.74, 11.84, 14.9], [8.68, 11.87, 14.83], [4.08, 9.56, 15.09], [9.34, 9.58, 15.06], [8.73, 8.26, 16.9], [2.77, 6.58, 16.89], [6.7, 6.97, 16.92], [4.59, 8.21, 16.94], [9.36, 9.62, 18.73], [4.12, 9.62, 18.77], [8.72, 11.91, 18.84], [4.79, 11.9, 18.94], [6.76, 12.44, 20.16], [10.64, 12.68, 20.05], [4.75, 8.38, 20.68], [8.74, 8.49, 20.71], [6.73, 9.02, 21.83], [2.93, 9.0, 22.03], [6.74, 11.34, 22.23], [10.61, 11.4, 22.2], [8.67, 11.92, 23.45], [4.85, 11.94, 23.51], [6.74, 7.85, 23.9], [2.91, 7.84, 24.04], [8.64, 8.43, 25.18], [4.86, 8.43, 25.2], [8.65, 10.76, 25.52], [4.86, 10.76, 25.55], [10.59, 11.34, 26.69], [6.76, 11.34, 26.83], [8.65, 7.25, 27.23], [4.84, 7.27, 27.26], [2.88, 7.83, 28.46], [6.76, 7.84, 28.5], [10.57, 10.18, 28.71], [6.77, 10.16, 28.9], [4.75, 10.68, 30.02], [8.74, 10.79, 30.06], [2.87, 6.59, 30.49], [6.74, 6.74, 30.59], [8.72, 7.29, 31.79], [10.64, 13.67, 2.02], [8.66, 13.11, 3.23], [4.79, 12.97, 3.32], [10.66, 17.17, 3.76], [6.67, 17.05, 3.8], [8.68, 16.52, 4.91], [12.48, 16.55, 5.1], [8.67, 14.2, 5.32], [4.79, 14.19, 5.36], [6.75, 13.63, 6.56], [10.56, 13.61, 6.59], [8.66, 17.69, 6.98], [12.49, 17.69, 7.12], [6.76, 17.11, 8.27], [10.55, 17.11, 8.29], [6.76, 14.78, 8.62], [10.54, 14.78, 8.64], [4.8, 14.19, 9.78], [8.64, 14.19, 9.92], [6.74, 18.28, 10.32], [10.56, 18.26, 10.35], [12.51, 17.7, 11.55], [8.64, 17.68, 11.6], [4.81, 15.34, 11.81], [8.62, 15.36, 11.99], [10.62, 14.82, 13.12], [6.64, 14.72, 13.15], [12.51, 18.92, 13.6], [8.65, 18.78, 13.68], [6.67, 18.24, 14.88], [10.64, 18.33, 14.93], [6.03, 15.96, 15.06], [11.24, 15.99, 15.1], [10.69, 14.84, 17.12], [4.8, 13.13, 16.91], [8.65, 13.16, 16.81], [6.67, 14.62, 16.9], [11.3, 16.23, 18.86], [6.07, 15.97, 18.75], [10.68, 18.5, 18.96], [6.71, 18.25, 18.94], [8.66, 18.84, 20.16], [12.58, 19.01, 20.26], [6.69, 14.77, 20.68], [10.67, 14.94, 20.73], [8.65, 15.42, 21.84], [4.87, 15.4, 22.03], [8.67, 17.73, 22.24], [12.55, 17.74, 22.28], [10.59, 18.3, 23.48], [6.78, 18.34, 23.51], [8.66, 14.23, 23.9], [4.84, 14.23, 24.04], [10.56, 14.81, 25.18], [6.78, 14.82, 25.2], [10.57, 17.14, 25.53], [6.78, 17.15, 25.55], [12.52, 17.72, 26.7], [8.68, 17.72, 26.83], [10.58, 13.63, 27.23], [6.76, 13.66, 27.26], [4.8, 14.21, 28.46], [8.68, 14.22, 28.5], [12.5, 16.56, 28.72], [8.69, 16.54, 28.9], [6.68, 17.06, 30.02], [10.67, 17.18, 30.06], [4.79, 12.98, 30.49], [8.67, 13.12, 30.59], [10.64, 13.67, 31.79], [0.86, 6.6, 17.79]]}, "notes_on_the_results": {"doubts": ["For B as an interstitial, or on a site beside an interstitial Si atom, in the perfect crystal: in r²SCAN, HSE06, DD-PBE0 and PBEsol, its lowest form has a filled level above the crystal's conduction edge, so the defect's own charge there may not be the cell's.", "For B as an interstitial, or on a site beside an interstitial Si atom, in the perfect crystal: in DD-PBE0, the program doubts its electronic state at its lowest form."]}, "run_times": ["search for forms and paths on the learned potential PET-MAD, 2 runs (241 atoms): 71 to 21,606 s each on 16 vCPUs (AMD EPYC 9755).", "r²SCAN relaxations of forms, paths and saddles in the DFT code, 34 runs (241 atoms): 10 to 422 s each on one H100.", "search for forms and paths on the learned potential PET-MAD, 37 runs (217 to 241 atoms): 4 to 11,876 s each on 8 vCPUs (AMD EPYC, AMD EPYC 9755, Intel Xeon).", "force constants on the learned potential PET-MAD, from which DFT's optimiser starts, 11 runs (241 atoms): 65 to 281 s each on 8 vCPUs (AMD EPYC 9755).", "r²SCAN single point, with a search for lower electronic states, in the DFT code, 8 runs (240 to 241 atoms): 13 to 38 s each on one H100.", "HSE06 stresses of the perfect crystal, for its lattice, in the DFT code (2 atoms): 7 s on 16 vCPUs (AMD EPYC).", "HSE06 single point, with a search for lower electronic states, in the DFT code, 5 runs (216 to 241 atoms): 27 to 39 s each on one H100.", "r²SCAN electronic permittivity of the perfect crystal (2 atoms): 3 s on 16 vCPUs (AMD EPYC).", "DD-PBE0 stresses of the perfect crystal, for its lattice, in the DFT code (2 atoms): 12 s on 16 vCPUs (AMD EPYC).", "DD-PBE0 single point, with a search for lower electronic states, in the DFT code, 4 runs (240 to 241 atoms): 35 to 43 s each on one H100.", "PBEsol stresses of the perfect crystal, for its lattice, in the DFT code (2 atoms): 3 s on 16 vCPUs (AMD EPYC).", "PBEsol single point, with a search for lower electronic states, in the DFT code, 4 runs (240 to 241 atoms): 16 to 24 s each on one H100.", "r²SCAN band edges of the perfect crystal (2 atoms): 3 s on 16 vCPUs (AMD EPYC).", "HSE06 band edges of the perfect crystal (2 atoms): 5 s on 16 vCPUs (AMD EPYC).", "DD-PBE0 band edges of the perfect crystal (2 atoms): 5 s on 16 vCPUs (AMD EPYC).", "PBEsol band edges of the perfect crystal (2 atoms): 3 s on 16 vCPUs (AMD EPYC).", "r²SCAN relaxations of forms, paths and saddles in the DFT code, 13 runs (217 atoms): 221 to 12,190 s each on 8 vCPUs (AMD EPYC, Intel Xeon).", "r²SCAN single point, with a search for lower electronic states, in the DFT code, in which at least one calculation stopped for want of memory (217 atoms): 717 s on 8 vCPUs (Intel Xeon).", "r²SCAN single point, with a search for lower electronic states, in the DFT code (217 atoms): 20 s on one H200.", "r²SCAN single point, with a search for lower electronic states, in the DFT code, 5 runs (216 to 217 atoms): 214 to 1,197 s each on 8 vCPUs (AMD EPYC).", "HSE06 single point, with a search for lower electronic states, in the DFT code, 2 runs (217 atoms): 22 to 25 s each on one H200.", "DD-PBE0 single point, with a search for lower electronic states, in the DFT code, 3 runs (216 to 217 atoms): 27 to 37 s each on one H200.", "PBEsol single point, with a search for lower electronic states, in the DFT code, in which at least one calculation stopped for want of memory (217 atoms): 297 s on 8 vCPUs (AMD EPYC).", "PBEsol single point, with a search for lower electronic states, in the DFT code (217 atoms): 17 s on one H200.", "PBEsol single point, with a search for lower electronic states, in the DFT code, 2 runs (216 to 217 atoms): 182 to 428 s each on 8 vCPUs (AMD EPYC, Intel Xeon)."]}